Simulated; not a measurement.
{"series": "Crystals in P4/mbm with 4 B, 4 C and 2 X in the primitive cell: Hall coefficients", "what_changes": "the element X, and at times its site or the structure's type", "about": "These values are gathered from the members' own records, and the series may have further members that aren't given here. A pair of members is compared in the methods that have both. The methods disagree on it if two put it in opposite orders, each by more than any stated margin, and it's otherwise too close to tell if one is within that margin. Signs are counted likewise. A percentage is null where the mean size is within the margin. Agreement between methods doesn't show that they're right.", "quantities": [{"quantity": "the mean weak-field Hall coefficient at 295 K, for equal mean free paths, in 1e-10 m³/C", "methods_and_checks": ["Plane-wave PAW DFT, on perfect crystals at zero pressure, some of which may really be disordered, or stable only at another pressure or temperature. The main method is r²SCAN. Every method takes the main one's 0 K lattice. The transport is semiclassical, and the scattering isn't calculated: all states are assumed to have equal paths. The mean is a third of the Hall tensor's trace, and is negative for electrons. Our Hall coefficients missed their lab check, which was fixed beforehand for equal paths. In 15 nonmagnetic compounds at room temperature, two of them silicides and none an aluminide, the main method's differed from the measured ones by a median 59%, with one sign wrong, and 5 of 14 elements' signs were wrong too. For equal times the compounds' differed by 57%, with no sign wrong. With the phonons' own scattering they differed by 39%, with no sign wrong, in the 14 that gave a value. Most of the measurements are of films or were read off figures, and three doubtful ones were left out. Other studies of three of our worst misses, which we looked for only afterwards, differ from those used by up to tenfold and lie nearer to ours, so these figures may overstate our errors up to twofold."], "members": [{"member": "YB2C2 (P4/mbm)", "r²SCAN": -2.62, "PBEsol": -2.62, "LAK": -2.64, "HSE06": -2.7, "r²SCAN with spin–orbit coupling": -2.62}, {"member": "LaB2C2 (P4/mbm)", "r²SCAN": -3.08, "PBEsol": -2.94, "LAK": -3.22, "HSE06": -2.93, "r²SCAN with spin–orbit coupling": -3.09}, {"member": "LuB2C2 (P4/mbm)", "r²SCAN": -2.73, "PBEsol": -2.63, "LAK": -2.68, "HSE06": -2.48, "r²SCAN with spin–orbit coupling": -2.72}], "agreement": {"margin": 0.05, "all methods": {"on_each_member's_sign": {"agree": 3, "disagree": 0}, "on_each_pair's_order": {"agree": 2, "disagree": 1}}, "PBEsol against r²SCAN": {"on_each_member's_sign": {"agree": 3, "disagree": 0}, "on_each_pair's_order": {"agree": 2, "disagree": 0, "too_close_to_tell": 1}, "mean_difference": 0.08, "mean_absolute_difference_as_percent_of_the_mean_size": 2.8, "mean_absolute_difference_in_changes_between_members_as_percent_of_their_mean_size": 30.4}, "LAK against r²SCAN": {"on_each_member's_sign": {"agree": 3, "disagree": 0}, "on_each_pair's_order": {"agree": 2, "disagree": 0, "too_close_to_tell": 1}, "mean_difference": -0.0367, "mean_absolute_difference_as_percent_of_the_mean_size": 2.5, "mean_absolute_difference_in_changes_between_members_as_percent_of_their_mean_size": 41.3}, "HSE06 against r²SCAN": {"on_each_member's_sign": {"agree": 3, "disagree": 0}, "on_each_pair's_order": {"agree": 2, "disagree": 1}, "mean_difference": 0.107, "mean_absolute_difference_as_percent_of_the_mean_size": 5.7, "mean_absolute_difference_in_changes_between_members_as_percent_of_their_mean_size": 71.7}, "r²SCAN with spin–orbit coupling against r²SCAN": {"on_each_member's_sign": {"agree": 3, "disagree": 0}, "on_each_pair's_order": {"agree": 3, "disagree": 0}, "mean_difference": 0.0, "mean_absolute_difference_as_percent_of_the_mean_size": 0.2, "mean_absolute_difference_in_changes_between_members_as_percent_of_their_mean_size": 4.3}}}, {"quantity": "the mean weak-field Hall coefficient at 295 K, for equal relaxation times, in 1e-10 m³/C", "methods_and_checks": ["Plane-wave PAW DFT, on perfect crystals at zero pressure, some of which may really be disordered, or stable only at another pressure or temperature. The main method is r²SCAN. Every method takes the main one's 0 K lattice. The transport is semiclassical, and the scattering isn't calculated: all states are assumed to have equal times. The mean is a third of the Hall tensor's trace, and is negative for electrons. Our Hall coefficients missed their lab check, which was fixed beforehand for equal paths. In 15 nonmagnetic compounds at room temperature, two of them silicides and none an aluminide, the main method's differed from the measured ones by a median 59%, with one sign wrong, and 5 of 14 elements' signs were wrong too. For equal times the compounds' differed by 57%, with no sign wrong. With the phonons' own scattering they differed by 39%, with no sign wrong, in the 14 that gave a value. Most of the measurements are of films or were read off figures, and three doubtful ones were left out. Other studies of three of our worst misses, which we looked for only afterwards, differ from those used by up to tenfold and lie nearer to ours, so these figures may overstate our errors up to twofold."], "members": [{"member": "YB2C2 (P4/mbm)", "r²SCAN": -2.54, "PBEsol": -2.57, "LAK": -2.52, "HSE06": -2.65, "r²SCAN with spin–orbit coupling": -2.54}, {"member": "LaB2C2 (P4/mbm)", "r²SCAN": -2.81, "PBEsol": -2.76, "LAK": -2.89, "HSE06": -2.76, "r²SCAN with spin–orbit coupling": -2.79}, {"member": "LuB2C2 (P4/mbm)", "r²SCAN": -2.54, "PBEsol": -2.54, "LAK": -2.51, "HSE06": -2.47, "r²SCAN with spin–orbit coupling": -2.52}], "agreement": {"margin": 0.05, "all methods": {"on_each_member's_sign": {"agree": 3, "disagree": 0}, "on_each_pair's_order": {"agree": 2, "disagree": 0, "too_close_to_tell": 1}}, "PBEsol against r²SCAN": {"on_each_member's_sign": {"agree": 3, "disagree": 0}, "on_each_pair's_order": {"agree": 2, "disagree": 0, "too_close_to_tell": 1}, "mean_difference": 0.00667, "mean_absolute_difference_as_percent_of_the_mean_size": 1.0, "mean_absolute_difference_in_changes_between_members_as_percent_of_their_mean_size": 29.6}, "LAK against r²SCAN": {"on_each_member's_sign": {"agree": 3, "disagree": 0}, "on_each_pair's_order": {"agree": 2, "disagree": 0, "too_close_to_tell": 1}, "mean_difference": -0.01, "mean_absolute_difference_as_percent_of_the_mean_size": 1.6, "mean_absolute_difference_in_changes_between_members_as_percent_of_their_mean_size": 40.7}, "HSE06 against r²SCAN": {"on_each_member's_sign": {"agree": 3, "disagree": 0}, "on_each_pair's_order": {"agree": 2, "disagree": 0, "too_close_to_tell": 1}, "mean_difference": 0.00333, "mean_absolute_difference_as_percent_of_the_mean_size": 2.9, "mean_absolute_difference_in_changes_between_members_as_percent_of_their_mean_size": 66.7}, "r²SCAN with spin–orbit coupling against r²SCAN": {"on_each_member's_sign": {"agree": 3, "disagree": 0}, "on_each_pair's_order": {"agree": 2, "disagree": 0, "too_close_to_tell": 1}, "mean_difference": 0.0133, "mean_absolute_difference_as_percent_of_the_mean_size": 0.5, "mean_absolute_difference_in_changes_between_members_as_percent_of_their_mean_size": 7.4}}}, {"quantity": "the transverse magnetoresistance at 295 K, in 10 T and for a path of 10 nm, in %", "methods_and_checks": ["Plane-wave PAW DFT, on perfect crystals at zero pressure, some of which may really be disordered, or stable only at another pressure or temperature. The main method is r²SCAN. Every method takes the main one's 0 K lattice. The transport is semiclassical, and the scattering isn't calculated: all states are assumed to have equal paths. It's a mean over three axes at right angles, and has no lab check."], "members": [{"member": "YB2C2 (P4/mbm)", "r²SCAN": 0.52, "PBEsol": 0.51, "LAK": 0.52, "HSE06": 0.52, "r²SCAN with spin–orbit coupling": 2.1}, {"member": "LaB2C2 (P4/mbm)", "r²SCAN": 0.41, "PBEsol": 0.46, "LAK": 0.34, "HSE06": 0.49, "r²SCAN with spin–orbit coupling": 1.7}, {"member": "LuB2C2 (P4/mbm)", "r²SCAN": 0.92, "PBEsol": 0.83, "LAK": 0.86, "HSE06": 0.71, "r²SCAN with spin–orbit coupling": 2.2}], "agreement": {"margin": 0.01, "all methods": {"on_each_member's_sign": {"agree": 3, "disagree": 0}, "on_each_pair's_order": {"agree": 3, "disagree": 0}}, "PBEsol against r²SCAN": {"on_each_member's_sign": {"agree": 3, "disagree": 0}, "on_each_pair's_order": {"agree": 3, "disagree": 0}, "mean_difference": -0.0167, "mean_absolute_difference_as_percent_of_the_mean_size": 8.1, "mean_absolute_difference_in_changes_between_members_as_percent_of_their_mean_size": 27.5}, "LAK against r²SCAN": {"on_each_member's_sign": {"agree": 3, "disagree": 0}, "on_each_pair's_order": {"agree": 3, "disagree": 0}, "mean_difference": -0.0433, "mean_absolute_difference_as_percent_of_the_mean_size": 7.0, "mean_absolute_difference_in_changes_between_members_as_percent_of_their_mean_size": 13.7}, "HSE06 against r²SCAN": {"on_each_member's_sign": {"agree": 3, "disagree": 0}, "on_each_pair's_order": {"agree": 3, "disagree": 0}, "mean_difference": -0.0433, "mean_absolute_difference_as_percent_of_the_mean_size": 15.7, "mean_absolute_difference_in_changes_between_members_as_percent_of_their_mean_size": 56.9}, "r²SCAN with spin–orbit coupling against r²SCAN": {"on_each_member's_sign": {"agree": 3, "disagree": 0}, "on_each_pair's_order": {"agree": 3, "disagree": 0}, "mean_difference": 1.38, "mean_absolute_difference_as_percent_of_the_mean_size": 224.3, "mean_absolute_difference_in_changes_between_members_as_percent_of_their_mean_size": 58.8}}}]}